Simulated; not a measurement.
{"formula": "ZnSO4", "space_group": "Cmcm", "property": "spin–orbit splittings at the band edges", "method": {"name": "r²SCAN with spin–orbit coupling", "program": "dft", "known_error": "In our tests on 11 semiconductors with no atom heavier than tellurium, r²SCAN's split-off energies were typically 5% under the measured ones (in Carrier and Wei, arXiv:cond-mat/0403409), while its gaps are usually too narrow, and its spin splittings have had only one test against measurement (Sakano et al., arXiv:1205.3005)."}, "notes": ["The bands, and so the gap, were made self-consistent with spin–orbit coupling, with no atom moved.", "The crystal has an inversion, which with time reversal keeps every level twofold, so no band's spins are split.", "Coordinates of k are in the reciprocal axes of the conventional cell.", "The remaining notes are on the crystal's structure and ground state.", "The gap in r²SCAN is typically 20 to 30% too narrow, by our tests."], "values": {"r²SCAN_gap_without_the_coupling_eV": 4.54, "r²SCAN_gap_with_the_coupling_eV": 4.54, "valence_top_at": "zone-boundary point k = (0, 1, 0)", "conduction_bottom_at": "Γ", "valence_spin_splitting_meV": 0, "valence_spin_splitting_coefficient_α_eV_Å": 0, "conduction_spin_splitting_meV": 0, "conduction_spin_splitting_coefficient_α_eV_Å": 0}, "structure": {"cell": {"a": 5.22, "b": 7.867, "c": 6.483}, "sites": [["Zn", "4a", 0, 0, 0], ["S", "4c", 0, 0.3501, 0.25], ["O", "8f", 0, 0.2488, 0.0612], ["O", "8g", 0.2328, 0.4621, 0.25]], "relaxed_in": "r²SCAN", "starting_structure": "a calculated one from the Alexandria database"}, "ground_state": {"method": "r²SCAN", "program": "dft", "energy_above_hull_meV_per_atom": 0, "magnetic_order": "none"}, "notes_on_the_results": {"notes": ["Without the coupling, neither edge is a threefold level that lies clear of the other bands, so no split-off energy is given."]}, "run_times": {"this_property": ["r²SCAN+SOC single point with band energies (12 atoms, 72 k-points, with a search for the band edges over many further k-points): 8 s on 16 vCPUs (AMD EPYC)."]}}